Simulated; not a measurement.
{"series": "Ions by the loss of H from RuH2(PF3)ₙ, in the gas", "what_changes": "the number of PF3 ligands, n", "about": "These values are gathered from the members' own records, and the series may have further members that aren't given here. A pair of members is compared in the methods that have both. The methods disagree on it if two put it in opposite orders, each by more than any stated margin, and it's otherwise too close to tell if one is within that margin. Signs are counted likewise. A percentage is null where the mean size is within the margin. Agreement between methods doesn't show that they're right.", "quantities": [{"quantity": "the threshold at 0 K of dissociative attachment, with the electron on what is lost, in eV", "methods_and_checks": ["A threshold is the least energy that an electron has to bring for the parts at rest, with no barrier or resonance calculated, and a negative one means that the step gives out energy. Single points in PySCF, in a triple-zeta basis with diffuse functions (quadruple zeta for CCSD(T)), on ωB97X-D3(BJ) structures, with a shared spin–orbit shift and, unless the value is vertical, zero-point energy. A member may never have been made. Each ion has the lowest form that any start reached. Other isomers weren't searched for, and may lie lower. Thresholds of attachment aren't checked against measurements."], "members": [{"member": "e⁻ + RuH2 → RuH + H⁻", "ωB97M-V": 1.86, "PBE0-D3(BJ)": 1.92, "r²SCAN-D4": 1.97, "B2GP-PLYP-D3(BJ)": 2.01, "CCSD(T)": 1.9}, {"member": "e⁻ + RuH2(PF3)2 → RuH(PF3)2 + H⁻", "ωB97M-V": 2.24, "PBE0-D3(BJ)": 2.27, "r²SCAN-D4": 2.19, "B2GP-PLYP-D3(BJ)": 2.37}, {"member": "e⁻ + RuH2(PF3)3 → RuH(PF3)3 + H⁻", "ωB97M-V": 2.36, "PBE0-D3(BJ)": 2.42, "r²SCAN-D4": 2.34, "B2GP-PLYP-D3(BJ)": 2.55}, {"member": "e⁻ + RuH2(PF3)4 → RuH(PF3)4 + H⁻", "ωB97M-V": 2.5, "PBE0-D3(BJ)": 2.48, "r²SCAN-D4": 2.43, "B2GP-PLYP-D3(BJ)": 2.6}], "agreement": {"margin": 0.05, "all methods": {"on_each_member's_sign": {"agree": 4, "disagree": 0}, "on_each_pair's_order": {"agree": 5, "disagree": 0, "too_close_to_tell": 1}}, "PBE0-D3(BJ) against ωB97M-V": {"on_each_member's_sign": {"agree": 4, "disagree": 0}, "on_each_pair's_order": {"agree": 6, "disagree": 0}, "mean_difference": 0.0325, "mean_absolute_difference_as_percent_of_the_mean_size": 1.9, "mean_absolute_difference_in_changes_between_members_as_percent_of_their_mean_size": 13.2}, "r²SCAN-D4 against ωB97M-V": {"on_each_member's_sign": {"agree": 4, "disagree": 0}, "on_each_pair's_order": {"agree": 6, "disagree": 0}, "mean_difference": -0.0075, "mean_absolute_difference_as_percent_of_the_mean_size": 2.8, "mean_absolute_difference_in_changes_between_members_as_percent_of_their_mean_size": 27.9}, "B2GP-PLYP-D3(BJ) against ωB97M-V": {"on_each_member's_sign": {"agree": 4, "disagree": 0}, "on_each_pair's_order": {"agree": 5, "disagree": 0, "too_close_to_tell": 1}, "mean_difference": 0.142, "mean_absolute_difference_as_percent_of_the_mean_size": 6.4, "mean_absolute_difference_in_changes_between_members_as_percent_of_their_mean_size": 14.2}}}, {"quantity": "the threshold at 0 K of dissociative ionisation, in eV", "methods_and_checks": ["A threshold is the least energy that an electron has to bring for the parts at rest, with no barrier or resonance calculated, and a negative one means that the step gives out energy. Single points in PySCF, in a triple-zeta basis with diffuse functions (quadruple zeta for CCSD(T)), on ωB97X-D3(BJ) structures, with a shared spin–orbit shift and, unless the value is vertical, zero-point energy. A member may never have been made. Each ion has the lowest form that any start reached. Other isomers weren't searched for, and may lie lower. The check that follows covers only the members that are marked as within it. On 16 measured thresholds of dissociative ionisation (of halomethanes, three hydrides and three carbonyls), ωB97M-V is off by a mean of 0.25 eV (2.1%), which passes the limit of 3% that was set beforehand, as do its trends."], "members": [{"member": "e⁻ + RuH2 → RuH⁺ + H + 2 e⁻", "note": "The methods disagree on the spin of RuH⁺: the triplet is lower in ωB97M-V, by up to 0.20 eV. The relaxed RuH⁺ is taken as the quintet in every method.", "ωB97M-V": 10.85, "PBE0-D3(BJ)": 10.77, "r²SCAN-D4": 10.98, "B2GP-PLYP-D3(BJ)": 10.72, "CCSD(T)": 10.78}, {"member": "e⁻ + RuH2(PF3)2 → RuH(PF3)2⁺ + H + 2 e⁻", "ωB97M-V": 10.11, "PBE0-D3(BJ)": 9.99, "r²SCAN-D4": 9.98, "B2GP-PLYP-D3(BJ)": 10.02}, {"member": "e⁻ + RuH2(PF3)3 → RuH(PF3)3⁺ + H + 2 e⁻", "ωB97M-V": 10.33, "PBE0-D3(BJ)": 10.24, "r²SCAN-D4": 10.26, "B2GP-PLYP-D3(BJ)": 10.34}, {"member": "e⁻ + RuH2(PF3)4 → RuH(PF3)4⁺ + H + 2 e⁻", "ωB97M-V": 10.49, "PBE0-D3(BJ)": 10.36, "r²SCAN-D4": 10.41, "B2GP-PLYP-D3(BJ)": 10.47}], "agreement": {"margin": 0.05, "all methods": {"on_each_member's_sign": {"agree": 4, "disagree": 0}, "on_each_pair's_order": {"agree": 6, "disagree": 0}}, "PBE0-D3(BJ) against ωB97M-V": {"on_each_member's_sign": {"agree": 4, "disagree": 0}, "on_each_pair's_order": {"agree": 6, "disagree": 0}, "mean_difference": -0.105, "mean_absolute_difference_as_percent_of_the_mean_size": 1.0, "mean_absolute_difference_in_changes_between_members_as_percent_of_their_mean_size": 7.6}, "r²SCAN-D4 against ωB97M-V": {"on_each_member's_sign": {"agree": 4, "disagree": 0}, "on_each_pair's_order": {"agree": 6, "disagree": 0}, "mean_difference": -0.0375, "mean_absolute_difference_as_percent_of_the_mean_size": 1.0, "mean_absolute_difference_in_changes_between_members_as_percent_of_their_mean_size": 33.2}, "B2GP-PLYP-D3(BJ) against ωB97M-V": {"on_each_member's_sign": {"agree": 4, "disagree": 0}, "on_each_pair's_order": {"agree": 6, "disagree": 0}, "mean_difference": -0.0575, "mean_absolute_difference_as_percent_of_the_mean_size": 0.6, "mean_absolute_difference_in_changes_between_members_as_percent_of_their_mean_size": 20.6}}}, {"quantity": "the threshold at 0 K of dissociative attachment, with the electron on what remains, in eV", "methods_and_checks": ["A threshold is the least energy that an electron has to bring for the parts at rest, with no barrier or resonance calculated, and a negative one means that the step gives out energy. Single points in PySCF, in a triple-zeta basis with diffuse functions (quadruple zeta for CCSD(T)), on ωB97X-D3(BJ) structures, with a shared spin–orbit shift and, unless the value is vertical, zero-point energy. A member may never have been made. Each ion has the lowest form that any start reached. Other isomers weren't searched for, and may lie lower. Thresholds of attachment aren't checked against measurements."], "members": [{"member": "e⁻ + RuH2 → RuH⁻ + H", "note": "In ωB97M-V, RuH⁻ is a mixture of spins (⟨S²⟩ is 2.32, against 2.00 for a pure triplet), and no energy is corrected for that.", "ωB97M-V": 1.96, "PBE0-D3(BJ)": 1.9, "r²SCAN-D4": 1.94, "B2GP-PLYP-D3(BJ)": 2.01, "CCSD(T)": 1.88}, {"member": "e⁻ + RuH2(PF3)2 → RuH(PF3)2⁻ + H", "ωB97M-V": 0.84, "PBE0-D3(BJ)": 0.72, "r²SCAN-D4": 0.69, "B2GP-PLYP-D3(BJ)": 0.43}, {"member": "e⁻ + RuH2(PF3)3 → RuH(PF3)3⁻ + H", "ωB97M-V": 0.25, "PBE0-D3(BJ)": 0.15, "r²SCAN-D4": 0.15, "B2GP-PLYP-D3(BJ)": -0.14}, {"member": "e⁻ + RuH2(PF3)4 → RuH(PF3)4⁻ + H", "ωB97M-V": -0.17, "PBE0-D3(BJ)": -0.31, "r²SCAN-D4": -0.24, "B2GP-PLYP-D3(BJ)": -0.54}], "agreement": {"margin": 0.05, "all methods": {"on_each_member's_sign": {"agree": 3, "disagree": 1}, "on_each_pair's_order": {"agree": 6, "disagree": 0}}, "PBE0-D3(BJ) against ωB97M-V": {"on_each_member's_sign": {"agree": 4, "disagree": 0}, "on_each_pair's_order": {"agree": 6, "disagree": 0}, "mean_difference": -0.105, "mean_absolute_difference_as_percent_of_the_mean_size": 13.0, "mean_absolute_difference_in_changes_between_members_as_percent_of_their_mean_size": 3.7}, "r²SCAN-D4 against ωB97M-V": {"on_each_member's_sign": {"agree": 4, "disagree": 0}, "on_each_pair's_order": {"agree": 6, "disagree": 0}, "mean_difference": -0.085, "mean_absolute_difference_as_percent_of_the_mean_size": 10.6, "mean_absolute_difference_in_changes_between_members_as_percent_of_their_mean_size": 6.0}, "B2GP-PLYP-D3(BJ) against ωB97M-V": {"on_each_member's_sign": {"agree": 3, "disagree": 1}, "on_each_pair's_order": {"agree": 6, "disagree": 0}, "mean_difference": -0.28, "mean_absolute_difference_as_percent_of_the_mean_size": 37.9, "mean_absolute_difference_in_changes_between_members_as_percent_of_their_mean_size": 20.1}}}]}